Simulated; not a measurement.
{"formula": "RhAsO4", "space_group": "I4_1md", "property": "orbital make-up of the electronic states", "method": {"name": "r²SCAN, with Löwdin's projections of the states", "program": "our DFT code", "known_error": "In our tests on 61 crystals, our DFT code and VASP agreed within 0.05 eV on a centre and 1 point on a share nine times in ten, but another choice of orbitals often changes a share by 10 to 60% of itself, and typically moves a centre by 0.1 eV, or by 0.3 for an early metal's d and 0.7 for a metal's p."}, "notes": ["Our DFT code projects the states on free atoms' orbitals, made orthogonal by Löwdin's method, and our own script averages over energy, so counts and shares are approximate.", "A shell's centre is the mean energy of the middle 80% of its filled states, over all its element's atoms, and its marks are the means around their 10% and 90% points. Its count includes its share of the bonds, so a formally empty shell has one too.", "What a shell has below the lowest energy that is counted, as in the 2s bands of N, O and F, is left out, so its count can be short.", "Energies are from the valence-band top, and states are counted down to −12 eV, or −17 for As 4s. A shell may have gaps between its marks, so its centre is a mean and needn't be a level. Weight in a distant band can pull a mark far out, and the centre too.", "The shares of the highest filled and the lowest empty state are means over any states that are degenerate with them. Those within 0.3 eV can differ, since a flatter band nearby can outweigh that state.", "The rest of the states lies in shells that aren't named, such as most elements' outer s, or in no orbital, as between the atoms. Most metals' empty p shells aren't projected on, so their neighbours' counts and shares take in part of that weight."], "caution": "The crystal's structure or ground state is in some doubt; see the notes after the results.", "structure": {"cell": {"a": 6.349, "c": 5.949}, "sites": [["Rh", "4a", 0, 0, 0], ["As", "4a", 0, 0, 0.4879], ["O", "8b", 0, 0.1876, 0.2619], ["O", "8b", 0, 0.1899, 0.7242]], "relaxed_in": "r²SCAN", "starting_structure": "a calculated one from the Materials Project"}, "values": {"filled_shells": {"Rh 4d": {"electrons_per_atom": 7.2, "centre_eV": -2.95, "lower_mark_eV": -7.3, "upper_mark_eV": -0.5}, "As 4s": {"electrons_per_atom": 0.8, "centre_eV": -11.39, "lower_mark_eV": -13.1, "upper_mark_eV": -4.6}, "As 4p": {"electrons_per_atom": 1.2, "centre_eV": -7.78, "lower_mark_eV": -9.2, "upper_mark_eV": -4.2}, "O 2p": {"electrons_per_atom": 4.8, "centre_eV": -5.14, "lower_mark_eV": -8.4, "upper_mark_eV": -2.2}}, "shares_within_0.3_eV_of_the_valence_band_top_percent": {"Rh 4d": 60, "O 2p": 37, "As 4p": 1, "the rest": 2}, "shares_within_0.3_eV_of_the_conduction_band_bottom_percent": {"O 2p": 37, "As 4s": 30, "Rh 4d": 12, "As 4p": 4, "the rest": 16}, "shares_of_the_highest_filled_state_percent": {"Rh 4d": 58, "O 2p": 41, "the rest": 1}, "shares_of_the_lowest_empty_state_percent": {"O 2p": 34, "As 4s": 28, "Rh 4d": 17, "As 4p": 3, "the rest": 18}}, "ground_state": {"method": "r²SCAN", "program": "our DFT code", "energy_above_hull_meV_per_atom": 0, "magnetic_order": "none"}, "notes_on_the_results": {"notes": ["The remaining notes are on the crystal's structure and ground state.", "In r²SCAN, a gap as narrow as this crystal's is often half the real one, or less."]}, "run_times": {"this_property": ["Our DFT code, r²SCAN single point with density of states (12 atoms, 7×7×7 k-mesh, 13×13×13 k-mesh for the density of states): 19 s on 16 vCPUs (AMD EPYC)."]}}